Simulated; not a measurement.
{"formula": "C22H18CoN2O10", "space_group": "P-1", "property": "effective masses", "method": {"name": "r²SCAN+rVV10 without spin–orbit coupling or phonons, as the bare bands' conductivity masses, averaged over each edge's carriers at 300 K", "program": "The DFT code and BoltzTraP2 26.3.1", "known_error": "We have no test on magnets or on bands as narrow as its electrons' and holes', whose masses depend strongly on the functional, and whose real carriers often hop as small polarons."}, "notes": ["A carrier's mass is the harmonic mean over directions.", "The distance to the next band is the least at one k-point, among the states within 0.1 eV of the edge.", "A density-of-states mass is that of one band with both spins which would hold as many carriers.", "The moments are held in their order, which a real crystal may have lost at 300 K. Another order, even of nearly the same energy, can halve or double a heavy mass.", "Values are capped at 50 mₑ. A heavier mass is only rough, and the interpolation's noise can make it far too light.", "Coordinates of k are in the reciprocal axes of the conventional cell.", "The remaining notes are on the crystal's structure and ground state.", "Without a U, the gap in r²SCAN+rVV10 of a compound with moments on an open d shell can be several times too narrow.", "r²SCAN+rVV10 can choose the wrong magnetic order, or give one to a crystal that really has none."], "caution": "Some of these results are doubtful; see the notes after them.", "values": {"electron_mass_mₑ": 4.4, "electron_masses_by_direction_mₑ": {"at 10° from a": 1.9, "at 25° from [11−1]": 8.6, "at 16° from the normal to the ab plane": 23}, "electron_mass_within_layers_mₑ": 8.3, "electron_density_of_states_mass_mₑ": 5.8, "effective_density_of_conduction_states_at_300_K_per_cm3": 3.5e+20, "conduction_bottom_at": "near k = (0.44, −0.13, 0.33)", "distance_to_the_next_conduction_band_of_its_spin_eV": 0.23, "distance_to_the_conduction_bottom_of_the_other_spin_eV": 0.01, "hole_mass_mₑ": 4.4, "hole_masses_by_direction_mₑ": {"along [01−1]": 1.6, "at 8° from a": 24, "at 13° from [011]": "over 50"}, "hole_mass_within_layers_mₑ": 3.1, "hole_density_of_states_mass_mₑ": 5.7, "effective_density_of_valence_states_at_300_K_per_cm3": 3.4e+20, "valence_top_at": "zone-boundary point k = (0, 0.5, 0)", "distance_to_the_next_valence_band_of_its_spin_eV": 0.04, "distance_to_the_valence_top_of_the_other_spin_eV": 0.37}, "structure": {"cell": {"a": 6.819, "b": 8.277, "c": 8.916, "alpha": 104.71, "beta": 90.8, "gamma": 103.54}, "sites": [["N", "2i", 0.028, 0.8465, 0.153], ["H", "2i", 0.0715, 0.6732, 0.6242], ["H", "2i", 0.1131, 0.388, 0.9968], ["H", "2i", 0.1232, 0.554, 0.8029], ["H", "2i", 0.156, 0.0665, 0.3231], ["H", "2i", 0.1765, 0.9205, 0.5302], ["H", "2i", 0.3138, 0.863, 0.8867], ["H", "2i", 0.3081, 0.0237, 0.8248], ["H", "2i", 0.4292, 0.1843, 0.4366], ["H", "2i", 0.4458, 0.6626, 0.049], ["Co", "1a", 0, 0, 0], ["C", "2i", 0.0265, 0.5856, 0.509], ["C", "2i", 0.0278, 0.6683, 0.3836], ["C", "2i", 0.0489, 0.325, 0.8789], ["C", "2i", 0.0531, 0.417, 0.7693], ["C", "2i", 0.1038, 0.9282, 0.2992], ["C", "2i", 0.1099, 0.8459, 0.4152], ["C", "2i", 0.3863, 0.2872, 0.1799], ["C", "2i", 0.4491, 0.4028, 0.343], ["C", "2i", 0.4576, 0.3232, 0.4619], ["C", "2i", 0.4948, 0.5835, 0.383], ["C", "2i", 0.4965, 0.315, 0.7335], ["O", "2i", 0.2006, 0.2219, 0.1497], ["O", "2i", 0.2236, 0.9305, 0.8614], ["O", "2i", 0.4185, 0.5933, 0.1287], ["O", "2i", 0.4139, 0.1608, 0.7023], ["O", "2i", 0.4762, 0.7415, 0.9096]], "relaxed_in": "r²SCAN+rVV10", "starting_structure": "a measured one from the Crystallography Open Database"}, "ground_state": {"method": "r²SCAN+rVV10", "program": "dft", "energy_above_hull_meV_per_atom": 185, "magnetic_order": "ferromagnetic", "kind_of_order_is_decided_in_this_method": false}, "notes_on_the_results": {"notes": ["Holes, whose edge lies at the zone-boundary point k = (0, 0.5, 0): 1.58 mₑ along [01−1], 23.7 at 8° from a and 370 at 13° from [011], with a harmonic mean of 4.44. Within the layers the mass runs from 1.58 mₑ along [01−1] to 110 at 9° from [111], with a harmonic mean of 3.12, or 3.07 with the heavier counted as 50. Their density-of-states mass, that of one band with both spins which would hold as many carriers as all their valleys do, is 5.68 mₑ. At the edge's own wavevector, the next band of its spin lies 0.15 eV lower. Among the states within 0.1 eV of the edge, that vertical distance falls to about 0.04 eV. The other spin's edge lies about 0.37 eV lower.", "HSE06 puts the conduction bottom at zone-boundary point k = (0.5, 0, 0), so the electrons' masses may differ from these.", "HSE06 puts the valence top at zone-boundary point k = (0.5, 0, −0.5), so the holes' masses may differ from these.", "The gap of these bands, 1.42 eV, is well under HSE06's, 3.05, but HSE06 can overstate the gaps of such compounds, so either may be the nearer.", "The remaining notes are on the crystal's structure and ground state.", "The magnetic order is undecided, since the lowest states are too close to rank with confidence."]}, "run_times": {"this_property": ["r²SCAN+rVV10 single point with band energies, 6 runs (53 atoms, 96 k-points, spin-polarised): from 79 s (bands at 1 k-point) to 2.6 min (bands at 320 k-points) on 16 vCPUs (AMD EPYC), summing to 10 min.", "BoltzTraP2, band interpolation and Boltzmann transport (53 atoms, 8 bands, 574 irreducible k-points): 8 s on 4 vCPUs (AMD EPYC).", "Together these used 2.8 vCPU-hours."]}}